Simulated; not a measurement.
{"formula": "La2ZrSe5", "space_group": "Pnma", "property": "infrared spectrum", "method": {"name": "r²SCAN+rVV10, from the harmonic vibrations at Γ and the Born charges, with the response to a field in r²SCAN", "program": "dft", "known_error": "In our tests of r²SCAN on 200 measured infrared and Raman lines of 41 crystals, half of the frequencies were within 1.6% and nine in ten within 7%, soft ones worst, but no intensity was compared with a measurement."}, "notes": ["By symmetry, the optical modes are 14Ag + 10B1g + 14B2g + 10B3g, seen in Raman spectra alone; 13B1u + 9B2u + 13B3u, seen in infrared spectra alone; and 10Au, seen in neither.", "Only a few kinds of bond are examined in naming a mode's motion, so it may also stretch others.", "The lines are at their harmonic, transverse frequencies. Stability away from Γ wasn't calculated. Intensities are areas, averaged over directions and for a mole of the formula as it's written. A relative one has the largest as 100, and is null where symmetry forbids the line. Brackets give the direction of the field that is absorbed. Only the main shares of the kinetic energy are given."], "caution": "The crystal's structure or ground state is in some doubt; see the notes after the results.", "values": {"infrared_active_lines": 35, "strongest_line_cm-1": 177, "its_intensity_km_per_mol": 453, "total_intensity_km_per_mol": 2797, "highest_polar_longitudinal_frequency_cm-1": 249, "lines": [{"frequency_cm-1": 42, "symmetry": "Ag", "relative_intensity": null, "raman_active": true, "kinetic_energy": "La 62%, Se 38%"}, {"frequency_cm-1": 46, "symmetry": "B3g", "relative_intensity": null, "raman_active": true, "kinetic_energy": "Se 48%, La 45%"}, {"frequency_cm-1": 59, "symmetry": "B3u (∥ a)", "relative_intensity": 9, "raman_active": false, "kinetic_energy": "Se 69%, Zr 18%"}, {"frequency_cm-1": 59, "symmetry": "Au", "relative_intensity": null, "raman_active": false, "kinetic_energy": "Se 49%, Zr 36%"}, {"frequency_cm-1": 61, "symmetry": "B1u (∥ c)", "relative_intensity": 3, "raman_active": false, "kinetic_energy": "Se 44%, La 41%"}, {"frequency_cm-1": 65, "symmetry": "B1g", "relative_intensity": null, "raman_active": true, "kinetic_energy": "La 69%, Se 31%"}, {"frequency_cm-1": 71, "symmetry": "B3g", "relative_intensity": null, "raman_active": true, "kinetic_energy": "La 65%, Se 35%"}, {"frequency_cm-1": 74, "symmetry": "B2u (∥ b)", "relative_intensity": 0, "raman_active": false, "kinetic_energy": "La 80%, Se 18%"}, {"frequency_cm-1": 74, "symmetry": "Au", "relative_intensity": null, "raman_active": false, "kinetic_energy": "La 71%, Se 25%"}, {"frequency_cm-1": 76, "symmetry": "Au", "relative_intensity": null, "raman_active": false, "kinetic_energy": "Se 57%, La 41%"}, {"frequency_cm-1": 80, "symmetry": "B2u (∥ b)", "relative_intensity": 0, "raman_active": false, "kinetic_energy": "Se 38%, Zr 34%, La 28%"}, {"frequency_cm-1": 80, "symmetry": "B2g", "relative_intensity": null, "raman_active": true, "kinetic_energy": "Se 67%, La 22%"}, {"frequency_cm-1": 82, "symmetry": "B3u (∥ a)", "relative_intensity": 34, "raman_active": false, "kinetic_energy": "Se 58%, La 28%"}, {"frequency_cm-1": 85, "symmetry": "B1g", "relative_intensity": null, "raman_active": true, "kinetic_energy": "La 85%"}, {"frequency_cm-1": 86, "symmetry": "B3g", "relative_intensity": null, "raman_active": true, "kinetic_energy": "La 68%, Se 30%"}, {"frequency_cm-1": 88, "symmetry": "Au", "relative_intensity": null, "raman_active": false, "kinetic_energy": "La 73%, Se 27%"}, {"frequency_cm-1": 90, "symmetry": "B1u (∥ c)", "relative_intensity": 18, "raman_active": false, "kinetic_energy": "La 46%, Se 42%"}, {"frequency_cm-1": 90, "symmetry": "B2g", "relative_intensity": null, "raman_active": true, "kinetic_energy": "Se 54%, Zr 25%, La 21%"}, {"frequency_cm-1": 91, "symmetry": "B2u (∥ b)", "relative_intensity": 2, "raman_active": false, "kinetic_energy": "Se 53%, La 47%"}, {"frequency_cm-1": 94, "symmetry": "Ag", "relative_intensity": null, "raman_active": true, "kinetic_energy": "Se 48%, La 38%"}, {"frequency_cm-1": 97, "symmetry": "B1u (∥ c)", "relative_intensity": 0, "raman_active": false, "kinetic_energy": "Se 48%, La 37%, Zr 16%"}, {"frequency_cm-1": 98, "symmetry": "B1g", "relative_intensity": null, "raman_active": true, "kinetic_energy": "Se 58%, La 42%"}, {"frequency_cm-1": 99, "symmetry": "Ag", "relative_intensity": null, "raman_active": true, "kinetic_energy": "La 50%, Se 42%"}, {"frequency_cm-1": 102, "symmetry": "Au", "relative_intensity": null, "raman_active": false, "kinetic_energy": "La 70%, Se 23%"}, {"frequency_cm-1": 106, "symmetry": "B1g", "relative_intensity": null, "raman_active": true, "kinetic_energy": "La 71%, Se 25%"}, {"frequency_cm-1": 107, "symmetry": "Ag", "relative_intensity": null, "raman_active": true, "kinetic_energy": "Se 71%, La 18%"}, {"frequency_cm-1": 108, "symmetry": "B2g", "relative_intensity": null, "raman_active": true, "kinetic_energy": "Se 66%, Zr 32%"}, {"frequency_cm-1": 108, "symmetry": "B3g", "relative_intensity": null, "raman_active": true, "kinetic_energy": "Se 75%, Zr 17%"}, {"frequency_cm-1": 110, "symmetry": "Ag", "relative_intensity": null, "raman_active": true, "kinetic_energy": "Se 45%, Zr 41%"}, {"frequency_cm-1": 111, "symmetry": "B1g", "relative_intensity": null, "raman_active": true, "kinetic_energy": "Se 52%, Zr 35%"}, {"frequency_cm-1": 113, "symmetry": "B3u (∥ a)", "relative_intensity": 2, "raman_active": false, "kinetic_energy": "La 49%, Se 36%"}, {"frequency_cm-1": 114, "symmetry": "B2u (∥ b)", "relative_intensity": 0, "raman_active": false, "kinetic_energy": "Se 55%, La 44%"}, {"frequency_cm-1": 115, "symmetry": "B2g", "relative_intensity": null, "raman_active": true, "kinetic_energy": "Se 66%, La 33%"}, {"frequency_cm-1": 119, "symmetry": "B1u (∥ c)", "relative_intensity": 9, "raman_active": false, "kinetic_energy": "Se 70%, La 24%"}, {"frequency_cm-1": 120, "symmetry": "B2g", "relative_intensity": null, "raman_active": true, "kinetic_energy": "Se 62%, La 36%"}, {"frequency_cm-1": 123, "symmetry": "B1u (∥ c)", "relative_intensity": 4, "raman_active": false, "kinetic_energy": "Se 55%, La 39%"}, {"frequency_cm-1": 124, "symmetry": "B3g", "relative_intensity": null, "raman_active": true, "kinetic_energy": "Se 52%, La 43%"}, {"frequency_cm-1": 126, "symmetry": "B2u (∥ b)", "relative_intensity": 3, "raman_active": false, "kinetic_energy": "Se 95%"}, {"frequency_cm-1": 127, "symmetry": "Ag", "relative_intensity": null, "raman_active": true, "kinetic_energy": "La 67%, Se 25%"}, {"frequency_cm-1": 128, "symmetry": "Au", "relative_intensity": null, "raman_active": false, "kinetic_energy": "Se 98%"}, {"frequency_cm-1": 128, "symmetry": "Ag", "relative_intensity": null, "raman_active": true, "kinetic_energy": "Se 94%"}, {"frequency_cm-1": 130, "symmetry": "B1g", "relative_intensity": null, "raman_active": true, "kinetic_energy": "Se 100%"}, {"frequency_cm-1": 132, "symmetry": "B2g", "relative_intensity": null, "raman_active": true, "kinetic_energy": "La 76%, Se 23%"}, {"frequency_cm-1": 133, "symmetry": "B1u (∥ c)", "relative_intensity": 31, "raman_active": false, "kinetic_energy": "Se 76%, La 23%"}, {"frequency_cm-1": 134, "symmetry": "B3u (∥ a)", "relative_intensity": 4, "raman_active": false, "kinetic_energy": "Se 69%, La 21%"}, {"frequency_cm-1": 135, "symmetry": "B3g", "relative_intensity": null, "raman_active": true, "kinetic_energy": "Se 75%, La 23%"}, {"frequency_cm-1": 136, "symmetry": "Au", "relative_intensity": null, "raman_active": false, "kinetic_energy": "Se 86%"}, {"frequency_cm-1": 138, "symmetry": "B2u (∥ b)", "relative_intensity": 75, "raman_active": false, "kinetic_energy": "Se 76%, La 23%"}, {"frequency_cm-1": 140, "symmetry": "Ag", "relative_intensity": null, "raman_active": true, "kinetic_energy": "Se 85%"}, {"frequency_cm-1": 142, "symmetry": "B2g", "relative_intensity": null, "raman_active": true, "kinetic_energy": "Se 59%, La 29%"}, {"frequency_cm-1": 144, "symmetry": "B3u (∥ a)", "relative_intensity": 10, "raman_active": false, "kinetic_energy": "Se 74%, La 26%"}, {"frequency_cm-1": 146, "symmetry": "B3u (∥ a)", "relative_intensity": 4, "raman_active": false, "kinetic_energy": "Se 82%"}, {"frequency_cm-1": 146, "symmetry": "B3g", "relative_intensity": null, "raman_active": true, "kinetic_energy": "Se 69%, La 30%"}, {"frequency_cm-1": 147, "symmetry": "Ag", "relative_intensity": null, "raman_active": true, "kinetic_energy": "Se 80%, La 20%"}, {"frequency_cm-1": 147, "symmetry": "B1u (∥ c)", "relative_intensity": 10, "raman_active": false, "kinetic_energy": "Se 84%"}, {"frequency_cm-1": 147, "symmetry": "B2g", "relative_intensity": null, "raman_active": true, "kinetic_energy": "Se 61%, La 20%, Zr 19%"}, {"frequency_cm-1": 148, "symmetry": "B3u (∥ a)", "relative_intensity": 28, "raman_active": false, "kinetic_energy": "Se 86%"}, {"frequency_cm-1": 149, "symmetry": "B1g", "relative_intensity": null, "raman_active": true, "kinetic_energy": "Se 85%"}, {"frequency_cm-1": 151, "symmetry": "B2u (∥ b)", "relative_intensity": 7, "raman_active": false, "kinetic_energy": "Se 79%, La 20%"}, {"frequency_cm-1": 151, "symmetry": "Ag", "relative_intensity": null, "raman_active": true, "kinetic_energy": "Se 88%"}, {"frequency_cm-1": 154, "symmetry": "B1u (∥ c)", "relative_intensity": 2, "raman_active": false, "kinetic_energy": "Se 91%"}, {"frequency_cm-1": 156, "symmetry": "B3u (∥ a)", "relative_intensity": 11, "raman_active": false, "kinetic_energy": "Se 76%, La 23%"}, {"frequency_cm-1": 156, "symmetry": "B1g", "relative_intensity": null, "raman_active": true, "kinetic_energy": "Se 99%"}, {"frequency_cm-1": 159, "symmetry": "B1u (∥ c)", "relative_intensity": 18, "raman_active": false, "kinetic_energy": "Se 78%, La 20%"}, {"frequency_cm-1": 159, "symmetry": "B3u (∥ a)", "relative_intensity": 9, "raman_active": false, "kinetic_energy": "La 59%, Se 41%"}, {"frequency_cm-1": 160, "symmetry": "B3g", "relative_intensity": null, "raman_active": true, "kinetic_energy": "Se 87%"}, {"frequency_cm-1": 162, "symmetry": "Au", "relative_intensity": null, "raman_active": false, "kinetic_energy": "Se 96%"}, {"frequency_cm-1": 166, "symmetry": "B2g", "relative_intensity": null, "raman_active": true, "kinetic_energy": "Se 93%"}, {"frequency_cm-1": 171, "symmetry": "B2g", "relative_intensity": null, "raman_active": true, "kinetic_energy": "Se 70%, La 29%"}, {"frequency_cm-1": 175, "symmetry": "Au", "relative_intensity": null, "raman_active": false, "kinetic_energy": "Se 82%"}, {"frequency_cm-1": 177, "symmetry": "B2u (∥ b)", "relative_intensity": 100, "raman_active": false, "kinetic_energy": "Se 77%, La 16%"}, {"frequency_cm-1": 179, "symmetry": "B2g", "relative_intensity": null, "raman_active": true, "kinetic_energy": "Se 93%"}, {"frequency_cm-1": 180, "symmetry": "Ag", "relative_intensity": null, "raman_active": true, "kinetic_energy": "Se 84%"}, {"frequency_cm-1": 184, "symmetry": "B1u (∥ c)", "relative_intensity": 0, "raman_active": false, "kinetic_energy": "Se 85%"}, {"frequency_cm-1": 190, "symmetry": "B3u (∥ a)", "relative_intensity": 46, "raman_active": false, "kinetic_energy": "Se 72%, Zr 22%", "motion": "stretches Zr–Se"}, {"frequency_cm-1": 192, "symmetry": "Ag", "relative_intensity": null, "raman_active": true, "kinetic_energy": "Zr 54%, Se 45%", "motion": "stretches Zr–Se"}, {"frequency_cm-1": 193, "symmetry": "B3g", "relative_intensity": null, "raman_active": true, "kinetic_energy": "Se 94%"}, {"frequency_cm-1": 194, "symmetry": "B1g", "relative_intensity": null, "raman_active": true, "kinetic_energy": "Se 94%"}, {"frequency_cm-1": 194, "symmetry": "B2g", "relative_intensity": null, "raman_active": true, "kinetic_energy": "Se 67%, La 18%, Zr 15%"}, {"frequency_cm-1": 197, "symmetry": "B3u (∥ a)", "relative_intensity": 4, "raman_active": false, "kinetic_energy": "Se 87%"}, {"frequency_cm-1": 199, "symmetry": "B1u (∥ c)", "relative_intensity": 12, "raman_active": false, "kinetic_energy": "Se 77%, Zr 22%", "motion": "stretches Zr–Se"}, {"frequency_cm-1": 201, "symmetry": "Ag", "relative_intensity": null, "raman_active": true, "kinetic_energy": "Se 93%"}, {"frequency_cm-1": 201, "symmetry": "B1u (∥ c)", "relative_intensity": 53, "raman_active": false, "kinetic_energy": "Se 53%, Zr 46%", "motion": "stretches Zr–Se"}, {"frequency_cm-1": 202, "symmetry": "B2g", "relative_intensity": null, "raman_active": true, "kinetic_energy": "Se 73%, Zr 26%", "motion": "stretches Zr–Se"}, {"frequency_cm-1": 207, "symmetry": "Au", "relative_intensity": null, "raman_active": false, "kinetic_energy": "Se 57%, Zr 42%", "motion": "stretches Zr–Se"}, {"frequency_cm-1": 207, "symmetry": "B2u (∥ b)", "relative_intensity": 71, "raman_active": false, "kinetic_energy": "Se 57%, Zr 42%", "motion": "stretches Zr–Se"}, {"frequency_cm-1": 209, "symmetry": "B3u (∥ a)", "relative_intensity": 33, "raman_active": false, "kinetic_energy": "Se 64%, Zr 34%", "motion": "stretches Zr–Se"}, {"frequency_cm-1": 212, "symmetry": "Ag", "relative_intensity": null, "raman_active": true, "kinetic_energy": "Se 63%, Zr 36%", "motion": "stretches Zr–Se"}, {"frequency_cm-1": 213, "symmetry": "B3u (∥ a)", "relative_intensity": 0, "raman_active": false, "kinetic_energy": "Zr 62%, Se 34%", "motion": "stretches Zr–Se"}, {"frequency_cm-1": 214, "symmetry": "B2g", "relative_intensity": null, "raman_active": true, "kinetic_energy": "Zr 49%, Se 46%", "motion": "stretches Zr–Se"}, {"frequency_cm-1": 225, "symmetry": "B1g", "relative_intensity": null, "raman_active": true, "kinetic_energy": "Zr 59%, Se 41%", "motion": "stretches Zr–Se"}, {"frequency_cm-1": 225, "symmetry": "B3g", "relative_intensity": null, "raman_active": true, "kinetic_energy": "Zr 61%, Se 36%", "motion": "stretches Zr–Se"}, {"frequency_cm-1": 235, "symmetry": "B1u (∥ c)", "relative_intensity": 5, "raman_active": false, "kinetic_energy": "Zr 51%, Se 45%", "motion": "stretches Zr–Se"}]}, "structure": {"cell": {"a": 11.999, "b": 8.558, "c": 7.734}, "sites": [["La", "8d", 0.1724, 0.0001, 0.0568], ["Zr", "4c", 0.0099, 0.25, 0.5756], ["Se", "4c", 0.0048, 0.25, 0.9445], ["Se", "4c", 0.1913, 0.25, 0.3572], ["Se", "4c", 0.2908, 0.25, 0.8388], ["Se", "8d", 0.0747, 0.5366, 0.6771]], "relaxed_in": "r²SCAN+rVV10", "starting_structure": "a calculated one from the Materials Project"}, "ground_state": {"method": "r²SCAN+rVV10", "program": "dft", "energy_above_hull_meV_per_atom": 0, "magnetic_order": "none"}, "notes_on_the_results": {"notes": ["The Born charges, as means over directions and each element's atoms, are 4.28 for La, 4.58 for Zr and −2.63 for Se. A line's dipole needn't follow from the mean Born charges, since their principal values run from 3.27 to 5.94 for Zr and from −3.02 to −1.99 for Se.", "The remaining notes are on the crystal's structure and ground state.", "At its size, the gap in r²SCAN+rVV10 is typically 20 to 40% too narrow, by our tests, and can be under half the real one."]}, "run_times": {"this_property": ["r²SCAN+rVV10 finite-difference Γ-point phonons with their ground state (32 atoms, 36 k-points): 20 min on 16 vCPUs (Intel Xeon).", "r²SCAN DFPT permittivity and Born charges with their ground state (32 atoms, 36 k-points, further k-points of its own for the field's response): 2.2 min on 16 vCPUs (AMD EPYC).", "Together these used 5.9 vCPU-hours."]}}